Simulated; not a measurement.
{"formula": "C4H10N12O8", "space_group": "C2/c", "property": "band gap", "method": {"name": "HSE06, without phonons or spin–orbit coupling, but for the values that name the coupling", "program": "dft", "known_error": "In our tests on crystals of molecules or rare-gas atoms, HSE06's gap was 2 to 4.6 eV narrower than our G₀W₀'s and 3.8 narrower than one measured band gap, though 0.3 above one edge of absorption."}, "notes": ["Coordinates of k are in the reciprocal axes of the conventional cell."], "values": {"band_gap_eV": 4.3, "gap_type": "indirect", "valence_top_at": "zone-boundary point k = (1, 0, 0)", "conduction_bottom_at": "zone-boundary point k = (0.5, 0.5, 0)", "least_direct_gap_eV": 4.56, "least_direct_gap_at": "Γ", "band_gap_with_spin_orbit_eV": 4.3}, "structure": {"cell": {"a": 26.484, "b": 4.566, "c": 10.844, "beta": 92.21}, "sites": [["C", "8f", 0.003, 0.1865, 0.3189], ["C", "8f", 0.1086, 0.3358, 0.1012], ["H", "8f", 0.0136, 0.0111, 0.6434], ["H", "8f", 0.0422, 0.2017, 0.3526], ["H", "8f", 0.1877, 0.4476, 0.1435], ["H", "8f", 0.2277, 0.0239, 0.8821], ["H", "8f", 0.2489, 0.1668, 0.2728], ["O", "8f", 0.02, 0.4444, 0.1258], ["O", "8f", 0.1341, 0.2024, 0.4007], ["O", "8f", 0.1845, 0.0986, 0.0006], ["O", "8f", 0.2472, 0.48, 0.1822], ["N", "8f", 0.0695, 0.4696, 0.1564], ["N", "8f", 0.0858, 0.3201, 0.7352], ["N", "8f", 0.0999, 0.1206, 0.0206], ["N", "8f", 0.1338, 0.3185, 0.733], ["N", "8f", 0.1412, 0.0036, 0.9725], ["N", "8f", 0.1487, 0.4752, 0.153]], "relaxed_in": "r²SCAN+rVV10", "starting_structure": "a measured one from the Crystallography Open Database"}, "ground_state": {"method": "r²SCAN+rVV10", "program": "dft", "energy_above_hull_meV_per_atom": 565, "band_gap_eV": 3.37, "magnetic_order": "none"}, "notes_on_the_results": {"notes": ["Spin–orbit coupling doesn't change the gap in r²SCAN on this structure, and so is taken not to change HSE06's.", "The remaining notes are on the crystal's structure and ground state.", "Its volume ends 6% smaller and its cell's b ends 6% shorter than in the measured structure from which it began. The calculation leaves out thermal and zero-point expansion."]}, "run_times": {"this_property": ["HSE06 single point with band energies (68 atoms, 10 k-points, bands at 4 k-points): 36 s on 32 vCPUs (Intel Xeon).", "r²SCAN single point, 2 runs (68 atoms): 8 s (25 k-points) and 36 s (80 k-points) on 16 vCPUs.", "r²SCAN single point with band energies, 2 runs (68 atoms, 25 k-points): 25 s (bands at 30 k-points) and 29 s (bands at 26 k-points) on 16 vCPUs (Intel Xeon).", "r²SCAN+SOC single point with band energies (68 atoms, 25 k-points, with a search for the band edges over many further k-points): 19 s on 16 vCPUs (AMD EPYC).", "Together these used 50 vCPU-minutes.", "Of these, the runs added for a study of the band edges with spin–orbit coupling (methods run: r²SCAN, r²SCAN+SOC) used 31 vCPU-minutes.", "A calculation may also rest on runs that weren't added for it."]}}